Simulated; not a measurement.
{"material": "amorphous SiO₂/largely crystalline HfO₂ with an oxide layer of 75% Al and 25% Ce", "family": "dipole layers between amorphous silica and largely crystalline hafnia", "design": {"dopant": "Al", "codopant": "Ce", "share": 25}, "added_cations_1e14_per_cm2": {"Al": 5.44, "Ce": 1.81}, "method": "Learned potentials made this structure. NEP89 quenched the two films, and PET-MAD relaxed them, and then, with every mass set to 25 u, melted the middle of the stack at 5000 K, held it at 3200 K for 4.5 ps, cooled it to 1400 K in 9 ps and then to 100 K, and relaxed it. r²SCAN at 500 eV (PAW, Γ point, dipole correction) then relaxed it for up to 12 steps, towards 0.12 eV/Å. Atoms tagged 0 stayed where the potentials put them, and those tagged 2 moved as one body. The undoped stacks' and crystalline oxides' values were calculated beforehand in the DFT code, with the same PAW files. A threshold shift is the vacuum step of a blank, which is the same stack with a layer of HfO₂, less this stack's.", "check_against_measurements": "This method missed its check: for six elements, differences between mean shifts were 0.32 V off, where 0.25 was allowed and predicting no change gives 0.44. That supports a large change's direction, and not its size. The other quantities are unchecked. Measured with Al alone, in other stacks: +40 mV for each 10¹⁴/cm² (Suarez-Segovia et al., IEEE Electron Device Letters), and +0.12 V for 0.56 nm of its oxide (Zheng et al., IEEE Transactions on Electron Devices, 2022). No measured shift was compared for Ce.", "limits": "There is no silicon channel, gate metal or fixed charge, and the layer was put at the interface by hand. The potentials have no explicit long-range electrostatics. PET-MAD's energies favour large dipoles more than r²SCAN's do, so it probably exaggerates differences between layers. The slab's free faces can set its gap. The melt's height is fixed by an assumed volume for each oxide, which the added thickness mostly repeats.", "note": "This is one small glass. Its step scatters from glass to glass by 0.6 to 1.2 V, depending on the layer, so only the mean of many is a prediction. A state's shares are as the DFT code divides it among the atoms, and another division would give other shares.", "zero_of_the_shifts": "The blank only adds HfO₂ to HfO₂, which should shift nothing, yet its vacuum step lies 0.26 ± 0.05 V from that of the stack with no layer, for an unknown cause. So the zero of these shifts is unsure by about that much, and those from the blank were mostly more negative than the measured ones. This layer's mean shift is negative from the blank and positive from the stack with no layer, so the calculation doesn't show which way it moves a threshold.", "threshold_shift_of_all_cells_V": {"mean": -0.021, "standard_error": 0.073, "cells": 122, "mean_from_the_stack_with_no_layer": 0.248}, "r2SCAN": {"vacuum_step_hafnia_less_silica_eV": -0.152, "slab_gap_eV": 1.408, "highest_filled_state_shares": {"O": 0.95, "Si": 0.02, "Hf": 0.01, "Al": 0.01, "Ce": 0.01}, "lowest_empty_state_shares": {"O": 0.03, "Si": 0.0, "Hf": 0.0, "Al": 0.0, "Ce": 0.97}, "threshold_shift_V": -1.137, "largest_force_left_eV_per_angstrom": 0.097, "dopants": {"Al": {"effective_coordination_number": 3.95, "oxygen_bond_angstrom": 1.763, "share_of_its_oxygens_on_Si": 0.36, "share_of_its_oxygens_on_Hf": 0.59}, "Ce": {"effective_coordination_number": 4.33, "oxygen_bond_angstrom": 2.192, "share_of_its_oxygens_on_Si": 0.44, "share_of_its_oxygens_on_Hf": 0.33}}, "Si_O_Si_bridges": 42, "oxygens_on_one_Si": 11, "O_O_bonds": 0}, "structure_from_the_learned_potentials": {"cell_angstrom": [10.5, 10.5, 29.0], "elements": "O O O Si O Si Si Si Si O O O Si O O Si O O Si O Si O O Si O Si O Si O Si O O O O O Si O O Si O Si O O O O O O Si O O O O O O O Si O Si Si Si Si O Si O O O O O Si O O O O Hf O Hf Hf O O O O O O O O O Hf Hf O O O Hf O Hf O O O O Hf O Hf O O O Hf O Hf Hf O O O O Hf Hf Hf O Hf Hf O Hf O O O Hf Hf Hf O O O Hf O Hf O O O O O O O O Hf O O O O O O Al O Al Al O Al O Al Al O O O O Ce O Ce O O", "tags": "101001111001011111000011000010001111110101010010000100011110101101010100221221221222211121211122222122112111212212211112111122121221112121111222111111111111111111111", "positions_angstrom": [[0.7, 5.422, 12.708], [8.64, 5.703, 7.673], [4.449, 8.032, 9.909], [5.654, 4.928, 6.863], [6.681, 10.021, 8.973], [6.364, 1.125, 9.196], [1.986, 4.499, 12.253], [3.591, 5.097, 14.878], [1.423, 4.708, 9.366], [6.353, 4.644, 8.31], [8.553, 8.902, 7.555], [6.682, 6.585, 18.02], [1.719, 0.686, 8.654], [6.241, 3.473, 17.824], [9.06, 6.983, 11.588], [8.612, 0.832, 10.766], [5.504, 1.555, 10.501], [7.488, 0.509, 11.86], [2.967, 1.622, 6.085], [2.766, 3.223, 5.774], [8.082, 9.222, 9.052], [2.188, 3.916, 8.143], [7.368, 7.831, 9.789], [0.585, 2.495, 10.87], [8.873, 7.211, 5.526], [7.969, 4.474, 8.52], [9.904, 9.843, 5.514], [2.728, 4.519, 6.728], [1.685, 1.799, 16.16], [0.227, 0.651, 6.055], [0.451, 7.987, 6.895], [4.494, 1.259, 5.592], [8.718, 4.586, 13.32], [9.816, 1.662, 11.367], [8.235, 4.937, 10.043], [2.861, 8.327, 9.512], [2.462, 9.864, 9.218], [6.295, 6.302, 11.19], [8.563, 2.838, 6.132], [5.183, 0.831, 13.027], [8.208, 5.837, 6.102], [7.864, 1.669, 9.589], [2.876, 1.287, 7.679], [8.826, 1.882, 13.939], [8.455, 3.114, 7.746], [5.592, 3.574, 5.998], [0.213, 3.763, 9.916], [9.53, 8.482, 6.341], [0.432, 0.506, 7.67], [6.58, 5.996, 6.055], [1.726, 0.815, 5.393], [1.429, 2.971, 12.147], [4.114, 5.325, 6.989], [0.811, 6.047, 8.682], [7.326, 1.817, 5.717], [10.106, 5.16, 13.975], [1.802, 7.83, 10.608], [6.174, 1.543, 12.026], [5.777, 7.8, 10.772], [1.43, 6.865, 7.43], [7.894, 3.235, 13.788], [1.761, 5.754, 6.278], [7.88, 6.35, 10.764], [1.464, 1.53, 9.96], [8.563, 4.352, 5.446], [10.151, 6.67, 14.571], [5.712, 1.647, 7.83], [2.359, 4.941, 10.701], [5.797, 2.002, 6.259], [9.135, 9.912, 10.073], [2.737, 7.598, 8.06], [9.898, 2.016, 5.751], [8.026, 3.135, 21.794], [9.499, 10.134, 23.178], [4.135, 4.907, 19.688], [9.501, 3.134, 23.178], [1.662, 8.384, 22.075], [6.696, 8.356, 19.986], [0.295, 4.882, 23.546], [2.775, 6.634, 21.791], [9.329, 4.9, 19.896], [5.496, 6.636, 21.597], [8.354, 1.386, 23.607], [3.103, 4.884, 23.605], [8.024, 6.637, 21.795], [1.811, 8.314, 16.017], [5.049, 3.068, 19.446], [2.586, 8.307, 18.108], [0.294, 8.385, 23.549], [9.114, 6.387, 17.92], [5.495, 10.134, 21.598], [5.314, 9.982, 19.457], [3.858, 6.652, 17.872], [10.494, 6.58, 19.484], [0.249, 3.134, 21.59], [5.543, 1.384, 23.554], [2.777, 3.134, 21.79], [8.355, 8.386, 23.607], [4.249, 3.133, 23.181], [6.48, 9.497, 17.802], [6.912, 1.386, 22.082], [3.102, 1.385, 23.604], [4.825, 4.263, 15.357], [7.368, 1.071, 16.632], [6.914, 4.885, 22.081], [3.108, 4.571, 13.371], [5.249, 6.65, 19.44], [0.19, 10.093, 19.484], [0.246, 10.133, 21.592], [6.632, 4.862, 19.992], [0.247, 6.635, 21.592], [8.356, 4.887, 23.606], [8.068, 8.192, 18.168], [6.91, 8.386, 22.084], [1.664, 4.883, 22.075], [4.138, 1.163, 19.412], [2.638, 5.017, 18.202], [2.978, 1.192, 17.512], [1.329, 6.66, 18.012], [4.246, 10.134, 23.182], [1.435, 8.351, 19.917], [8.794, 2.914, 18.442], [1.425, 4.88, 19.96], [7.86, 4.835, 18.437], [1.663, 1.385, 22.075], [9.5, 6.635, 23.178], [9.441, 8.326, 19.612], [5.544, 4.884, 23.551], [3.427, 3.114, 18.118], [4.247, 6.633, 23.181], [5.498, 3.134, 21.597], [5.652, 10.324, 16.178], [0.835, 3.84, 17.768], [3.842, 6.654, 14.786], [3.102, 8.384, 23.603], [4.096, 8.412, 19.639], [0.294, 1.385, 23.546], [6.684, 1.362, 19.728], [4.445, 9.321, 14.732], [0.976, 1.476, 19.904], [0.035, 3.27, 19.483], [2.774, 10.135, 21.791], [8.023, 10.135, 21.794], [5.542, 8.384, 23.556], [4.023, 9.844, 17.428], [0.047, 3.997, 14.953], [6.805, 2.936, 12.562], [3.08, 8.182, 14.762], [9.273, 8.759, 16.558], [0.076, 8.112, 15.52], [5.792, 3.1, 16.122], [9.047, 0.168, 18.574], [1.197, 3.457, 16.086], [6.937, 9.849, 14.618], [5.599, 9.684, 13.429], [7.85, 1.419, 18.334], [4.757, 1.6, 16.314], [7.246, 3.432, 15.224], [2.428, 4.757, 16.011], [1.594, 10.17, 18.068], [0.472, 7.93, 12.319], [10.221, 9.301, 14.154], [8.936, 0.227, 15.182], [2.151, 8.292, 13.274], [5.824, 8.732, 12.027]]}, "structure_after_r2SCAN": {"cell_angstrom": [10.5, 10.5, 29.0], "elements": "O O O Si O Si Si Si Si O O O Si O O Si O O Si O Si O O Si O Si O Si O Si O O O O O Si O O Si O Si O O O O O O Si O O O O O O O Si O Si Si Si Si O Si O O O O O Si O O O O Hf O Hf Hf O O O O O O O O O Hf Hf O O O Hf O Hf O O O O Hf O Hf O O O Hf O Hf Hf O O O O Hf Hf Hf O Hf Hf O Hf O O O Hf Hf Hf O O O Hf O Hf O O O O O O O O Hf O O O O O O Al O Al Al O Al O Al Al O O O O Ce O Ce O O", "tags": "101001111001011111000011000010001111110101010010000100011110101101010100221221221222211121211122222122112111212212211112111122121221112121111222111111111111111111111", "positions_angstrom": [[0.65, 5.447, 12.644], [8.64, 5.703, 7.673], [4.419, 8.02, 9.916], [5.654, 4.928, 6.863], [6.681, 10.021, 8.973], [6.372, 1.128, 9.194], [1.959, 4.539, 12.228], [3.582, 5.109, 14.853], [1.418, 4.707, 9.358], [6.353, 4.644, 8.31], [8.553, 8.902, 7.555], [6.594, 6.575, 17.999], [1.719, 0.686, 8.654], [6.149, 3.475, 17.793], [9.018, 6.996, 11.59], [8.618, 0.83, 10.762], [5.525, 1.579, 10.494], [7.49, 0.52, 11.851], [2.967, 1.622, 6.085], [2.766, 3.223, 5.774], [8.082, 9.222, 9.052], [2.188, 3.916, 8.143], [7.35, 7.826, 9.771], [0.589, 2.5, 10.864], [8.873, 7.211, 5.526], [7.969, 4.474, 8.52], [9.904, 9.843, 5.514], [2.728, 4.519, 6.728], [1.641, 1.807, 16.108], [0.227, 0.651, 6.055], [0.451, 7.987, 6.895], [4.494, 1.259, 5.592], [8.678, 4.608, 13.306], [9.832, 1.647, 11.357], [8.223, 4.937, 10.045], [2.836, 8.327, 9.514], [2.469, 9.87, 9.208], [6.273, 6.31, 11.188], [8.563, 2.838, 6.132], [5.174, 0.84, 13.009], [8.208, 5.837, 6.102], [7.885, 1.652, 9.569], [2.876, 1.287, 7.679], [8.811, 1.9, 13.942], [8.455, 3.114, 7.746], [5.592, 3.574, 5.998], [0.206, 3.754, 9.893], [9.53, 8.482, 6.341], [0.432, 0.506, 7.67], [6.58, 5.996, 6.055], [1.726, 0.815, 5.393], [1.424, 3.002, 12.133], [4.114, 5.325, 6.989], [0.811, 6.047, 8.682], [7.326, 1.817, 5.717], [10.079, 5.181, 13.924], [1.743, 7.856, 10.58], [6.177, 1.557, 12.024], [5.757, 7.804, 10.764], [1.43, 6.865, 7.43], [7.88, 3.246, 13.803], [1.761, 5.754, 6.278], [7.855, 6.35, 10.76], [1.475, 1.534, 9.959], [8.563, 4.352, 5.446], [10.116, 6.688, 14.525], [5.712, 1.647, 7.83], [2.35, 4.958, 10.681], [5.797, 2.002, 6.259], [9.136, 9.901, 10.077], [2.737, 7.598, 8.06], [9.898, 2.016, 5.751], [7.913, 3.125, 21.756], [9.387, 10.124, 23.14], [4.037, 4.915, 19.65], [9.388, 3.124, 23.14], [1.549, 8.374, 22.037], [6.606, 8.349, 19.939], [0.183, 4.872, 23.508], [2.662, 6.624, 21.752], [9.242, 4.893, 19.85], [5.384, 6.626, 21.558], [8.242, 1.375, 23.569], [2.99, 4.874, 23.566], [7.911, 6.627, 21.756], [1.755, 8.321, 15.967], [4.957, 3.076, 19.413], [2.504, 8.316, 18.087], [0.182, 8.375, 23.511], [9.028, 6.387, 17.881], [5.382, 10.124, 21.559], [5.231, 9.987, 19.424], [3.779, 6.661, 17.836], [10.407, 6.577, 19.442], [0.136, 3.123, 21.552], [5.431, 1.374, 23.515], [2.665, 3.124, 21.752], [8.242, 8.376, 23.569], [4.136, 3.123, 23.142], [6.406, 9.501, 17.758], [6.8, 1.375, 22.044], [2.989, 1.375, 23.566], [4.807, 4.227, 15.261], [7.275, 1.092, 16.603], [6.801, 4.875, 22.042], [3.081, 4.651, 13.335], [5.155, 6.649, 19.405], [0.1, 10.089, 19.449], [0.133, 10.123, 21.553], [6.53, 4.844, 19.95], [0.134, 6.625, 21.554], [8.243, 4.877, 23.568], [7.972, 8.181, 18.151], [6.798, 8.376, 22.046], [1.552, 4.873, 22.037], [4.053, 1.154, 19.374], [2.561, 5.026, 18.166], [2.898, 1.193, 17.484], [1.244, 6.671, 17.962], [4.133, 10.124, 23.143], [1.338, 8.351, 19.874], [8.717, 2.897, 18.409], [1.329, 4.874, 19.908], [7.778, 4.825, 18.41], [1.55, 1.375, 22.036], [9.387, 6.625, 23.14], [9.352, 8.323, 19.574], [5.431, 4.874, 23.513], [3.34, 3.116, 18.09], [4.134, 6.623, 23.143], [5.386, 3.123, 21.558], [5.566, 10.337, 16.149], [0.753, 3.844, 17.703], [3.85, 6.668, 14.812], [2.989, 8.374, 23.564], [4.006, 8.425, 19.599], [0.182, 1.375, 23.508], [6.599, 1.35, 19.686], [4.385, 9.333, 14.684], [0.892, 1.474, 19.85], [-0.039, 3.27, 19.434], [2.661, 10.125, 21.753], [7.911, 10.125, 21.756], [5.43, 8.374, 23.518], [3.941, 9.846, 17.376], [0.067, 4.014, 14.866], [6.8, 2.946, 12.57], [3.046, 8.171, 14.748], [9.211, 8.756, 16.517], [0.024, 8.118, 15.497], [5.756, 3.088, 16.089], [8.962, 0.156, 18.525], [1.174, 3.466, 16.036], [6.89, 9.852, 14.602], [5.563, 9.69, 13.41], [7.77, 1.41, 18.309], [4.685, 1.613, 16.28], [7.239, 3.463, 15.239], [2.415, 4.752, 15.974], [1.502, 10.168, 18.022], [0.424, 7.968, 12.324], [10.192, 9.309, 14.132], [8.864, 0.218, 15.199], [2.138, 8.219, 13.248], [5.823, 8.764, 11.993]]}, "run_times": ["melt and quench of 2 cells with the learned potential PET-MAD, 64 runs (165 atoms): 2,062 to 5,563 s each on 4 vCPUs (AMD EPYC, Intel Xeon).", "r²SCAN relaxation, 128 runs (165 atoms): 349 to 7,947 s each on 16 vCPUs (AMD EPYC, Intel Xeon).", "HSE06 single point, 4 runs (165 atoms): 695 to 924 s each on 16 vCPUs (AMD EPYC)."]}